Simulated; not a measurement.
{"formula": "NdCo9Ga4", "space_group": "I4/mcm", "property": "magnetic ground state among collinear orders", "method": {"name": "r²SCAN", "program": "our DFT code", "known_error": "On metals of V to Ni other than oxides and halides in our tests, it told rightly whether a magnet has a net moment or is an antiferromagnet in 82 of 96, made strong magnets' net moments 14% too large on average, and gave moments to 13 of 22 that have no magnetic order. Its competing phases and elements may have used any of our builds. Put on one zero, their energies agreed within 0.13 meV per atom in nine of ten, but about one magnetic run in fifty ended in another state."}, "notes": ["The moments are spins alone, and a site's is that within a sphere whose radius is about 0.4 of its atom's shortest bond.", "A label such as Co1 counts that element's sites, in the structure's order.", "Moments that are too large can reverse the polarisation's sign, as they do in iron.", "Nd is calculated as trivalent, with its 4f electrons held in the core, so their moment and levels are left out. Its PAW file is pslibrary's, regenerated with an added f projector that was set by agreement with VASP.", "r²SCAN puts the magnetic metals Cr, Fe and Co too low in energy beside many of their compounds, so one that has been made can seem unstable, most of all where that element is among its competing phases.", "In our tests r²SCAN made most magnetic metals' net moments too large, a few by over half. A weak moment can be several times too large, and even a large one may not be real."], "caution": "Some of these results are doubtful; see the notes after them.", "structure": {"cell": {"a": 8.034, "c": 11.595}, "sites": [["Nd", "4a", 0, 0, 0.25], ["Co", "4d", 0, 0.5, 0], ["Co", "16k", 0.0583, 0.1972, 0], ["Co", "16l", 0.1104, 0.6104, 0.3266], ["Ga", "16l", 0.183, 0.683, 0.1274]], "relaxed_in": "r²SCAN", "starting_structure": "a calculated one from the Materials Project"}, "values": {"magnetic_order_without_4f_moments": "ferromagnetic", "kind_of_order_is_decided_in_this_method": false, "net_moment_without_4f_moments_μB_per_formula_unit": 13.75, "magnetisation_without_4f_moments_T": 0.86, "site_moments_without_4f_moments_μB": {"Nd": -0.09, "Co1": 1.93, "Co2": 1.81, "Co3": 1.52, "Ga": -0.05}, "spin_polarisation_at_fermi_level_percent_without_4f_moments": -39, "list_of_orders": [{"order": "parallel spins", "energy_meV_per_magnetic_atom": 0}, {"order": "spins opposed in none of the Co2–Co2 pairs at 2.34 Å, none of the Co1–Co3 pairs at 2.37 Å, none of the Co1–Co2 pairs at 2.48 Å and 1/3 of the Co3–Co3 pairs at 2.51 Å", "energy_meV_per_magnetic_atom": 6.8}, {"order": "spins opposed in none of the Co2–Co2 pairs at 2.34 Å, none of the Co1–Co3 pairs at 2.37 Å, none of the Co1–Co2 pairs at 2.48 Å and 2/3 of the Co3–Co3 pairs at 2.51 Å", "energy_meV_per_magnetic_atom": 23}, {"order": "spins opposed in all of the Co2–Co2 pairs at 2.34 Å, none of the Co1–Co3 pairs at 2.37 Å, none of the Co1–Co2 pairs at 2.48 Å and none of the Co3–Co3 pairs at 2.51 Å", "energy_meV_per_magnetic_atom": 83}]}, "ground_state": {"method": "r²SCAN", "program": "our DFT code", "energy_above_hull_meV_per_atom": 56}, "notes_on_the_results": {"notes": ["By their coarse meshes of k-points, the list's energies can be several meV off.", "The polarisation is averaged over about 0.1 eV, and is negative since it favours the minority spin.", "The magnetic order is undecided, since the lowest states are too close to rank with confidence. One of them has opposed spins and no net moment, and the values are for another.", "This is the lowest state found from 19 collinear starts. The list's distances and energies, per Co, are from rougher runs with fewer k-points, on the structure relaxed from parallel spins. With the two compared states relaxed and with the full k-points, the best other state lies 2.4 meV per Co higher. The best other state turns over less often than the simplest orders do, as with two layers up and two down, or unevenly, as with one spin in four. Against parallel spins, the lowest of the simplest lies at +15.4 meV per Co with the full k-points. The list leaves out further states, from +63 up."]}}